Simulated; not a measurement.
{"formula": "La2Sb", "space_group": "I4/mmm", "property": "Bader charges", "method": {"name": "r²SCAN+rVV10, with Bader's analysis of the density", "program": "our DFT code", "known_error": "In our tests on over 100 crystals, our DFT code's and VASP's mean charges of an element differed by 0.01 e in the median, and by about 0.3 e at most, in perchlorates, where our DFT code's match a calculation with all the electrons."}, "notes": ["Sites are numbered by element in the order of the structure's list, and are given only where an element's atoms differ by 0.05 e or more.", "A Bader charge is not an oxidation state: in a salt it's usually smaller, and in an alloy it also counts how the atoms share the space.", "Our own script averages the atoms' charges, and gives any maximum of the density on a bond between two like atoms of a non-metal or metalloid to those atoms.", "Electrons between the atoms, as in an electride, count as an atom's unless the density has a maximum there.", "The values leave out spin–orbit coupling."], "caution": "The crystal's structure or ground state is in some doubt; see the notes after the results.", "values": {"mean_charges_e": {"La": 0.92, "Sb": -1.84}, "charges_of_unlike_sites_e": {"La1": 0.55, "La2": 1.29}, "mean_basin_volumes_Å3": {"La": 27.9, "Sb": 41.6}}, "structure": {"cell": {"a": 4.603, "c": 18.4}, "sites": [["La", "4c", 0, 0.5, 0], ["La", "4e", 0, 0, 0.1813], ["Sb", "4e", 0, 0, 0.3636]], "relaxed_in": "r²SCAN+rVV10", "starting_structure": "a measured one from the Crystallography Open Database"}, "ground_state": {"method": "r²SCAN+rVV10", "program": "our DFT code", "energy_above_hull_meV_per_atom": 0, "magnetic_order": "ferromagnetic", "kind_of_order_is_decided_in_this_method": false}, "notes_on_the_results": {"notes": ["The remaining notes are on the crystal's structure and ground state.", "The magnetic order is undecided, since the lowest states are too close to rank with confidence. DFT often gives a metal weak moments that the real one lacks, so this one's may not be real."]}, "run_times": {"this_property": ["Our DFT code, r²SCAN+rVV10 single point with Bader charges (6 atoms, 512 k-points, spin-polarised): 27 s on 16 vCPUs (Intel Xeon)."]}}